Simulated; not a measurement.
{"formula": "Rb2PtAuO4", "space_group": "Amm2", "property": "effective masses", "method": {"name": "r²SCAN without spin–orbit coupling or phonons, as the bare bands' conductivity masses, averaged over each edge's carriers at 300 K", "program": "The DFT code and BoltzTraP2 26.3.1"}, "notes": ["A carrier's mass is the harmonic mean over directions.", "The distance to the next band is the least at one k-point, among the states within 0.1 eV of the edge.", "Spin–orbit coupling on its heavy atoms can change the masses markedly.", "The moments are held in their order, which a real crystal may have lost at 300 K. Another order, even of nearly the same energy, can halve or double a heavy mass.", "Values are capped at 50 mₑ. A heavier mass is only rough, and the interpolation's noise can make it far too light.", "The magnetic cell is 4 times as large as the crystal's primitive cell. That folds the bands, so the next band can be the same one, brought from another wavevector.", "The remaining notes are on the crystal's structure and ground state.", "The magnetic orders were compared without spin–orbit coupling, which is strong on Pt, and can change which is lowest.", "r²SCAN can choose the wrong magnetic order, or give one to a crystal that really has none."], "caution": "Some of these results are doubtful; see the notes after them.", "structure": {"cell": {"a": 6.051, "b": 4.756, "c": 12.113}, "sites": [["Rb", "2a", 0, 0, 0], ["Rb", "2b", 0.5, 0, 0.3953], ["Pt", "2a", 0, 0, 0.7002], ["Au", "2b", 0.5, 0, 0.6951], ["O", "4c", 0.2447, 0, 0.5906], ["O", "4c", 0.2543, 0, 0.8046]], "relaxed_in": "r²SCAN", "starting_structure": "a calculated one from the Open Quantum Materials Database"}, "values": {"electron_mass_mₑ": 46, "electron_masses_by_direction_mₑ": {"along b": 17, "along c": "over 50", "along a": "over 50"}, "electron_density_of_states_mass_mₑ": 13, "effective_density_of_conduction_states_at_300_K_per_cm3": 1.2e+21, "distance_to_the_next_conduction_band_of_its_spin_eV": 0.0, "hole_mass_mₑ": 23, "hole_masses_by_direction_mₑ": {"along a": 12, "along b": 28, "along c": "over 50"}, "hole_density_of_states_mass_mₑ": 12, "effective_density_of_valence_states_at_300_K_per_cm3": 1e+21, "distance_to_the_next_valence_band_of_its_spin_eV": 0.0}, "ground_state": {"method": "r²SCAN", "program": "dft", "energy_above_hull_meV_per_atom": 59, "magnetic_order": "antiferromagnetic", "kind_of_order_is_decided_in_this_method": false}, "notes_on_the_results": {"notes": ["Electrons: 17.3 mₑ along b, 170 along c and 490 along a, with a harmonic mean of 45.5. Their density-of-states mass, with all bands and valleys, is 12.9 mₑ. At the edge's own wavevector, the next band of its spin lies 0.10 eV higher. Among the states within 0.1 eV of the edge, that vertical distance falls to zero.", "Holes: 11.9 mₑ along a, 28.0 along b and 110 along c, with a harmonic mean of 23.3. Their density-of-states mass, with all bands and valleys, is 12.0 mₑ. At the edge's own wavevector, the next band of its spin lies 0.05 eV lower. Among the states within 0.1 eV of the edge, that vertical distance falls to zero.", "The gap of these bands, 0.49 eV, is well under HSE06's, 1.70, but HSE06 can overstate the gaps of such compounds, so either may be the nearer.", "The real crystal may be a metal, without these band edges.", "The remaining notes are on the crystal's structure and ground state.", "The magnetic order is undecided, since the lowest states are too close to rank with confidence.", "The pattern of the opposed spins is in doubt, since the order that was lowest in rougher runs seems to lack a change of structure by which the ground state gained. The gap depends on the order: in r²SCAN and on the same k-points, another state, with a net moment of 1.0 μB per formula unit, has a gap that is 0.11 eV narrower.", "In its magnetic order, a distortion shifts atoms by up to 0.07 Å, which is averaged out in the structure that is given.", "The ground state's band edges weren't searched for again with spin–orbit coupling, so its gap with that may be too wide.", "Without a U, the gap in r²SCAN of a compound with moments on an open d shell can be several times too narrow."], "on_the_method": {"known_error": "We have no test on magnets or on bands as narrow as its electrons' and holes', whose masses depend strongly on the functional, and whose real carriers often hop as small polarons."}}, "run_times": {"this_property": ["r²SCAN single point with band energies, 6 runs (32 atoms, 54 k-points, spin-polarised): from 47 s (bands at 2 k-points) to 8.3 min (bands at 320 k-points) on 16 vCPUs (Intel Xeon), summing to 30 min.", "BoltzTraP2, band interpolation and Boltzmann transport (32 atoms, 16 bands, 266 irreducible k-points): 3 s on 4 vCPUs (AMD EPYC).", "Together these used 8.0 vCPU-hours."]}}